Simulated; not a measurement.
{"formula": "Tl3Cu2CrF9", "space_group": "C2/m", "property": "electric field gradients and quadrupole couplings", "method": {"name": "r²SCAN+U (U = 3 eV on Cu and 1 eV on Cr)", "program": "dft", "known_error": "In our tests on 74 crystals, none a known magnet or with a U, 83 quadrupole couplings lay typically 10% from the measured ones, but small ones can be far off, and in four salts with nearly degenerate d orbitals Fe's Mössbauer splittings were mostly 1.6 to 3 times too large."}, "notes": ["The gradients are for atoms at rest. Vzz is the tensor's principal value of largest size. A coupling is the size of eQVzz/h, for the isotope's tabulated quadrupole moment Q (Stone, IAEA, INDC(NDS)-0833, 2021). A site's number counts its element's sites in the structure's order.", "Spin–orbit coupling is left out, which can move the gradients at and beside Tl. In our tests it moved some heavy elements' by next to nothing, and Bi's in Bi₂Se₃ by over half.", "We haven't compared a gradient at Tl1 and Tl2 with measurement, so the known error doesn't cover it.", "The gradients are those of the magnetic state, whose order, uneven filling of the orbitals or slight distortion can give a site a gradient or an asymmetry that the structure's symmetry forbids. Where it makes a site's atoms differ, the largest is given. An NQR line leaves out the hyperfine field of that order, which would split it.", "The remaining notes are on the crystal's structure and ground state.", "r²SCAN+U can choose the wrong magnetic order, or give one to a crystal that really has none."], "caution": "Some of these results are doubtful; see the notes after them.", "values": {"sites": {"Tl1": {"Vzz_1e21_V_per_m2": 4.02, "asymmetry": 1.0}, "Tl2": {"Vzz_1e21_V_per_m2": -3.21, "asymmetry": 0.85}, "Cu": {"Vzz_1e21_V_per_m2": -10.5, "asymmetry": 0.01, "Vzz_axis": "towards a neighbouring F", "isotope": "63Cu", "quadrupole_coupling_size_MHz": 55.7, "highest_NQR_line_MHz": 27.8}, "Cr": {"Vzz_1e21_V_per_m2": -2.2, "asymmetry": 0.03, "isotope": "53Cr", "quadrupole_coupling_size_MHz": 7.96, "highest_NQR_line_MHz": 3.98}, "F1": {"Vzz_1e21_V_per_m2": 4.76, "asymmetry": 0.16}, "F2": {"Vzz_1e21_V_per_m2": 11.8, "asymmetry": 0.14}, "F3": {"Vzz_1e21_V_per_m2": 7.83, "asymmetry": 0.03}, "F4": {"Vzz_1e21_V_per_m2": 11.5, "asymmetry": 0.06}}}, "structure": {"cell": {"a": 10.697, "b": 5.654, "c": 7.269, "beta": 96.59}, "sites": [["Tl", "2a", 0, 0, 0], ["Tl", "4i", 0.3315, 0, 0.685], ["Cu", "4i", 0.3393, 0, 0.16], ["Cr", "2c", 0, 0, 0.5], ["F", "2b", 0, 0.5, 0], ["F", "4e", 0.25, 0.25, 0], ["F", "4i", 0.1394, 0, 0.3571], ["F", "8j", 0.082, 0.2425, 0.6585]], "relaxed_in": "r²SCAN+U (U = 3 eV on Cu and 1 eV on Cr)", "starting_structure": "a calculated one from the Alexandria database"}, "ground_state": {"method": "r²SCAN+U", "program": "dft", "energy_above_hull_meV_per_atom": 31, "magnetic_order": "ferromagnetic", "kind_of_order_is_decided_in_this_method": false}, "notes_on_the_results": {"notes": ["By Löwdin's projections, Cu's d orbitals hold 9.54 electrons, and dxy + dx²−y² − (dxz + dyz)/2 − dz² is −0.40, with z along the axis of Vzz. These counts move charge from anions to cations, so they compare only between sites with like neighbours, and to about 0.03 electron. A positive imbalance makes Vzz more positive, but uneven p orbitals, which aren't counted, often outweigh it.", "At Tl1, Tl2, Cr, F1, F2, F3 and F4, a coarser mesh of k-points may change the gradient by up to a quarter, or by 0.04 × 10²¹ V/m² where it is small.", "Where the asymmetry is near 1, Vzz's sign and axis say little.", "The remaining notes are on the crystal's structure and ground state.", "The crystal's relaxation began in space group P-3m1 with 15 atoms in the primitive cell, and didn't keep that symmetry.", "The lowest calculated mixture of competing phases rests on the fitted energy of Cu, with which that metal's compounds are usually off by 0.1 eV for each of its atoms, and seldom by over 0.3. Alloys and other metal-rich compounds of Cu are left out in r²SCAN+U, and one of them might lower the mixture.", "The magnetic order is undecided, since the lowest states are too close to rank with confidence.", "The electrons with a U may settle in several states, and this is the lowest that a search found in this cell.", "The crystal comes out as a metal with its U, which suits insulators: a U favours moments, and an order of charges or orbitals that would open a gap can be missed."]}, "run_times": {"this_property": ["r²SCAN+U single point with electric field gradients, 2 runs (15 atoms, spin-polarised): 2.2 min (480 k-points) and 4.7 min (847 k-points) on 16 vCPUs (Intel Xeon).", "r²SCAN+U single point (15 atoms, 480 k-points, spin-polarised): 45 s on 16 vCPUs (AMD EPYC).", "Together these used 2.0 vCPU-hours."]}}